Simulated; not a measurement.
{"formula": "Ga8Ge", "space_group": "Fmmm", "property": "surface energy and work function", "of": {"face": "(0 0 1)", "termination": "half a plane of Ga2Ge, with 3 Ga at 2.66 Å beneath it as cut"}, "method": {"name": "r²SCAN on a slab", "program": "dft"}, "notes": ["The cut leaves half of one plane on each side, and a face that ends in a whole plane can have very different values.", "The cut breaks 14.3 Ga–Ge (2.64 to 2.85 Å) and 9.6 Ga–Ga (2.67 Å) bonds per nm², for the two new faces together.", "The slab is bare and stoichiometric. A learned potential (PET-OMat) chose its cut and starting positions, from which r²SCAN relaxed it."], "caution": "Some of these results are doubtful; see the notes after them.", "structure": {"cell": {"a": 2.788, "b": 15.005, "c": 15.614}, "sites": [["Ga", "8h", 0, 0.3342, 0], ["Ga", "8i", 0, 0, 0.1691], ["Ga", "16m", 0, 0.1666, 0.3289], ["Ge", "4a", 0, 0, 0]], "relaxed_in": "r²SCAN", "starting_structure": "a calculated one from the Alexandria database", "slab": {"atoms": 36, "thickness_A": 15.6, "surface_cell": {"a": 2.79, "b": 15.01, "gamma": 90.0}}}, "values": {"surface_energy_J_per_m2": null, "work_function_eV": null}, "ground_state": {"method": "r²SCAN", "program": "dft", "energy_above_hull_meV_per_atom": 136, "magnetic_order": "none"}, "notes_on_the_results": {"notes": ["More than 3.5 Å below the face, neighbouring atoms move 1.8 Å against each other as the slab relaxes, so it may no longer be a piece of this crystal. So its figures are unreliable, and none is given as a value.", "The remaining notes are on the crystal's structure and ground state.", "The crystal's relaxation began in space group C2/m with 9 atoms in the primitive cell, and ended within 0.03 Å of the higher symmetry of space group Fmmm."], "on_the_method": {"known_error": "None applies, since it gives no value."}}, "run_times": {"this_property": ["The learned potential PET-OMat, first guess at the structure, which DFT may not use (9 atoms): 7 s on 4 vCPUs (Intel Xeon).", "The learned potential PET-OMat, screening and relaxations of candidate slabs, 3 runs (at most 112 atoms): from 84 s (1 face) to 18 min (14 faces) on 16 vCPUs, summing to 21 min.", "r²SCAN relaxation in a fixed cell (18 atoms, 65 k-points, cell with vacuum, 4 steps): 69 s on 4 vCPUs (Intel Xeon 6975P-C).", "r²SCAN relaxation in a fixed cell, 5 runs (cell with vacuum): from 80 s (18 atoms, 65 k-points, 11 steps) to 5.2 min (27 atoms, 52 k-points, 15 steps) on 16 vCPUs, summing to 16 min.", "r²SCAN single point, 3 runs: from 68 s (18 atoms, 140 k-points, cell with vacuum) to 1.8 min (9 atoms, 1,440 k-points) on 4 vCPUs, summing to 4.7 min.", "r²SCAN single point, 7 runs: from 21 s (9 atoms, 1,200 k-points) to 1.7 min (36 atoms, 80 k-points, cell with vacuum) on 16 vCPUs (AMD EPYC), summing to 7.6 min.", "Together these used 12 vCPU-hours.", "These runs were for 6 cuts of its faces together."]}}